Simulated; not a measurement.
{"material": "amorphous Sb₃₄Ge₃₂Te₃₄", "family": "selector and phase-change alloys", "design": {"base": "Te", "second": "Sb", "second_percent": 34, "third": "Ge", "third_percent": 32, "fourth": null, "fourth_percent": 0}, "nominal_atomic_percent": {"Ge": 32.0, "Sb": 34.0, "Te": 34.0}, "method": "One cell of this glass, which learned potentials quenched from the melt and DFT then relaxed. One cell's values scatter about the glass's. The melts were cooled under a load, which was chosen to bring six trial glasses near their measured densities. So fast a quench leaves more disorder than a real glass has, and the composition may really crystallise or unmix. VASP then calculated the cells in r²SCAN+rVV10 at one k-point, without spin. A cell counts as relaxed if no force is over 0.15 eV/Å. A learned potential proposes how the ions follow a strain or a field, and directions in which it slides are pinned. That can leave one cell's modulus a fifth too high. The moduli are Voigt's averages, an upper bound. Neighbours are counted within 0.4 Å of the sum of their covalent radii but not across four-membered rings, and their means are over the atoms. The mean bond length averages each kind of bond's median. The formation energy is from the elements' crystals and molecules, whose runs had their own cutoff and k-meshes, with no correction. The electrons' responses are plain r²SCAN's. The spectrum is of independent electrons on a finer mesh, with the empty bands raised by HSE06's shift. Tauc's line is fitted where α is 100,000 to 400,000 per cm. The index is at 1550 nm, from that spectrum alone. The index leaves out the defects' absorption, below the Tauc gap or under 0.25 eV in r²SCAN. A nearly gapless cell's index can be a fifth from the others'.", "check_against_measurements": {"summary": "Against measurements on chalcogenide films and glasses, this method's mean error, and its root-mean-square error in a change, were: density 3% low and 4% (32 cases, and 1 with no value); Young's modulus 14% low and 20% (32 cases); index 7% high and 11% (18 cases); dielectric constant κ 4% high and 24% (8 cases, and 2 with no value); Tauc gap 22% low and 29% (27 cases). Over amorphous materials of all sorts, they were 1% high and 2% for 50 bond lengths, and 1% high and 13% for 53 coordination numbers. Between like materials the Tauc gap did no better than predicting no change. There were too few cases to judge dielectric constant κ. No formation energy or thermal conductivity was compared.", "properties": {"density": {"bar": "met", "least_change_taken_as_resolved": "10%"}, "Young's modulus": {"bar": "missed, with an error in a change of 20%, against a bar of 13% and 44% for predicting no change", "least_change_taken_as_resolved": "22%"}, "refractive index": {"bar": "missed, with an error in a change of 11%, against a bar of 3.5% and 22% for predicting no change", "least_change_taken_as_resolved": "13%"}, "mean bond length": {"bar": "missed, with an error in a change of 2.7% among films, against a bar of 2% and 22% for predicting no change", "least_change_taken_as_resolved": "4%"}, "mean coordination number": {"bar": "missed, with an error in a change of 13% (15% among films), against a bar of 10% and 69% for predicting no change", "least_change_taken_as_resolved": "17%"}}, "failed": {"Tauc gap, between like materials": "an error in a change of 29%, against a bar of 9% and 24% for predicting no change"}}, "atoms_in_the_cell": {"Ge": 32, "Sb": 34, "Te": 34}, "density_g_per_cm3": 5.771, "youngs_modulus_gpa": 31.579, "mean_coordination": 3.06, "mean_bond_length_angstrom": 2.755, "formation_energy_ev_per_atom": 0.099, "refractive_index": 5.689, "bulk_modulus_gpa": 23.759, "shear_modulus_gpa": 12.35, "hse06_gap_between_levels_at_gamma_ev": 0.547, "failures": ["It gave no response to a field. Its gap in r²SCAN is under 0.25 eV, which is too narrow for a finite field."], "structure_from_the_learned_potential": {"cubic_cell_side_angstrom": 14.539, "positions_angstrom": {"Ge": [[3.63, 0.042, 0.782], [5.42, 4.978, 4.345], [2.036, 1.911, 0.387], [12.291, 8.197, 14.23], [10.494, 6.818, 12.67], [6.343, 14.156, 12.02], [13.693, 0.329, 2.061], [12.264, 6.325, 10.888], [1.046, 10.155, 3.948], [13.361, 12.483, 2.182], [3.363, 11.189, 10.664], [8.733, 5.864, 10.969], [13.188, 9.796, 4.457], [0.315, 1.583, 9.152], [12.737, 10.517, 13.493], [0.971, 11.256, 1.711], [8.291, 8.459, 5.707], [5.868, 10.412, 3.712], [6.012, 8.957, 12.963], [8.845, 12.747, 6.096], [10.679, 3.118, 8.981], [2.556, 13.084, 2.444], [9.584, 1.433, 1.544], [11.922, 2.068, 1.853], [14.292, 6.572, 2.759], [4.917, 5.633, 7.89], [1.921, 13.812, 6.604], [5.977, 7.686, 8.939], [0.647, 8.934, 11.911], [6.504, 6.473, 2.691], [13.264, 8.577, 10.384], [5.975, 8.774, 1.825]], "Sb": [[12.978, 1.616, 5.633], [7.018, 12.79, 1.044], [6.056, 0.909, 1.428], [12.041, 14.241, 11.903], [1.148, 5.68, 9.295], [8.034, 2.897, 3.206], [1.45, 7.859, 7.208], [4.37, 12.568, 4.403], [3.527, 4.107, 9.54], [2.798, 2.215, 7.46], [14.015, 9.721, 8.103], [3.458, 6.162, 5.691], [11.955, 8.53, 6.436], [2.473, 11.092, 6.013], [12.902, 3.371, 14.281], [8.498, 13.051, 13.139], [2.017, 0.208, 11.19], [9.364, 1.295, 13.421], [3.574, 9.112, 8.838], [6.749, 4.123, 6.583], [11.721, 5.511, 8.327], [11.744, 10.685, 11.035], [9.259, 13.595, 2.631], [3.955, 13.265, 13.004], [3.855, 5.017, 0.743], [7.324, 0.146, 9.457], [14.206, 3.718, 7.576], [14.341, 5.007, 11.914], [7.236, 0.301, 4.286], [8.403, 9.659, 8.577], [14.397, 12.761, 10.717], [0.731, 11.313, 13.129], [9.812, 4.078, 5.188], [1.684, 3.842, 5.377]], "Te": [[3.995, 8.777, 0.105], [9.295, 9.345, 11.357], [12.262, 3.881, 3.699], [8.475, 10.743, 4.191], [13.945, 14.075, 7.656], [5.587, 8.714, 5.726], [6.034, 10.836, 11.111], [2.103, 7.943, 3.0], [0.101, 0.303, 14.086], [6.624, 2.063, 13.111], [10.373, 1.545, 6.836], [4.008, 3.222, 3.04], [5.453, 1.63, 6.678], [12.221, 8.347, 2.419], [2.903, 7.811, 11.265], [6.689, 5.169, 0.448], [8.915, 6.763, 3.599], [3.498, 13.503, 9.087], [8.328, 3.254, 10.115], [8.977, 6.71, 8.419], [13.853, 6.394, 5.42], [6.766, 12.33, 7.813], [9.888, 13.512, 10.022], [11.4, 12.115, 0.478], [0.656, 3.906, 1.55], [12.6, 2.208, 10.666], [10.713, 11.045, 7.525], [3.26, 3.287, 13.058], [10.568, 4.909, 0.029], [0.254, 7.16, 13.832], [6.167, 6.606, 11.48], [7.968, 9.202, 0.17], [1.202, 0.452, 3.77], [12.33, 12.236, 4.557]]}}, "structure_relaxed_by_dft": {"cubic_cell_side_angstrom": 14.594, "positions_angstrom": {"Ge": [[3.63, 0.005, 0.679], [5.367, 5.014, 4.308], [2.051, 2.022, 0.552], [12.518, 8.405, 14.399], [10.67, 7.103, 13.073], [6.307, 14.186, 11.974], [13.792, 0.346, 2.021], [12.323, 6.512, 11.206], [1.064, 10.15, 3.938], [13.425, 12.543, 2.189], [3.351, 11.241, 10.61], [8.804, 5.914, 11.119], [13.26, 9.833, 4.482], [0.34, 1.47, 8.991], [12.824, 10.708, 13.608], [0.946, 11.254, 1.701], [8.389, 8.487, 5.74], [5.911, 10.435, 3.712], [6.042, 8.897, 12.942], [8.867, 12.749, 6.123], [10.79, 3.189, 9.16], [2.586, 13.068, 2.368], [9.656, 1.339, 1.537], [11.991, 2.071, 1.841], [14.228, 6.615, 2.831], [4.786, 5.627, 7.839], [1.941, 13.759, 6.512], [5.986, 7.633, 8.863], [0.746, 9.173, 11.989], [6.556, 6.497, 2.697], [13.366, 8.713, 10.511], [6.026, 8.8, 1.81]], "Sb": [[12.974, 1.395, 5.496], [6.98, 12.812, 1.031], [6.035, 0.915, 1.439], [12.123, 14.36, 11.956], [0.945, 5.475, 9.267], [8.13, 2.864, 3.154], [1.428, 7.773, 7.413], [4.365, 12.573, 4.377], [3.449, 4.029, 9.479], [2.757, 2.213, 7.336], [14.093, 9.761, 8.185], [3.334, 6.203, 5.58], [12.021, 8.571, 6.52], [2.552, 11.025, 5.98], [12.882, 3.548, 14.326], [8.46, 13.084, 13.17], [2.063, 0.218, 11.072], [9.358, 1.26, 13.46], [3.579, 9.023, 8.962], [6.677, 4.147, 6.543], [11.826, 5.658, 8.659], [11.81, 10.807, 11.147], [9.253, 13.569, 2.625], [3.979, 13.18, 13.04], [3.908, 5.145, 0.771], [7.283, 0.081, 9.37], [14.166, 3.553, 7.337], [14.477, 5.17, 12.102], [7.206, 0.321, 4.247], [8.452, 9.717, 8.625], [14.464, 12.895, 10.774], [0.723, 11.572, 13.28], [9.778, 3.95, 5.277], [1.702, 3.782, 5.213]], "Te": [[4.049, 8.8, 0.068], [9.433, 9.346, 11.393], [12.224, 3.83, 3.763], [8.537, 10.746, 4.186], [14.009, 13.958, 7.55], [5.682, 8.691, 5.713], [6.038, 10.866, 11.157], [2.046, 7.908, 2.943], [0.059, 0.496, 14.082], [6.612, 2.071, 13.1], [10.501, 1.552, 6.967], [4.02, 3.16, 2.98], [5.464, 1.619, 6.634], [12.108, 8.412, 2.463], [2.916, 7.799, 11.394], [6.729, 5.144, 0.444], [8.976, 6.732, 3.646], [3.533, 13.488, 8.986], [8.459, 3.247, 10.43], [9.14, 6.588, 8.486], [13.771, 6.356, 5.469], [6.741, 12.26, 7.786], [9.85, 13.672, 10.027], [11.39, 12.226, 0.556], [0.56, 4.175, 1.51], [12.786, 2.263, 10.754], [10.729, 11.139, 7.588], [3.337, 3.37, 13.231], [10.688, 5.164, 0.377], [0.399, 7.394, 13.961], [6.133, 6.561, 11.403], [8.001, 9.188, 0.112], [1.289, 0.495, 3.683], [12.388, 12.278, 4.567]]}}, "run_times": ["melt and quench on a learned NEP in LAMMPS, and an anneal on PET-MAD-S 1.6, 6 runs (100 atoms): 1,160 to 1,261 s each on 4 vCPUs (AMD EPYC).", "r²SCAN+rVV10 relaxation in VASP, 6 runs (100 atoms): 734 to 1,716 s each on 16 vCPUs (AMD EPYC, Intel Xeon).", "r²SCAN response to a field in VASP, with no result, 2 runs: 109 to 121 s each on 16 vCPUs (AMD EPYC).", "r²SCAN+rVV10 elastic constants in VASP, 6 runs (100 atoms): 737 to 2,111 s each on 16 vCPUs (AMD EPYC, Intel Xeon).", "HSE06 levels in VASP, 4 runs (100 atoms): 148 to 330 s each on 16 vCPUs (AMD EPYC, Intel Xeon).", "r²SCAN optical spectrum in VASP, 4 runs (100 atoms): 558 to 904 s each on 16 vCPUs (AMD EPYC).", "r²SCAN response to a field in VASP, 2 runs (100 atoms): 2,859 to 4,981 s each on 16 vCPUs (AMD EPYC).", "r²SCAN+rVV10 force constants in VASP, 2 runs (100 atoms): 587 to 688 s each on 16 vCPUs (AMD EPYC)."]}